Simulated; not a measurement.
{"formula": "Ba2Ca3Mg2", "space_group": "Cmmm", "property": "orbital make-up of the electronic states", "method": {"name": "r²SCAN, with Löwdin's projections of the states", "program": "our DFT code", "known_error": "In our tests on 61 crystals, our DFT code and VASP agreed within 0.05 eV on a centre and 1 point on a share nine times in ten, but another choice of orbitals often changes a share by 10 to 60% of itself, and typically moves a centre by 0.1 eV, or by 0.3 for an early metal's d and 0.7 for a metal's p."}, "notes": ["Our DFT code projects the states on free atoms' orbitals, made orthogonal by Löwdin's method, and our own script averages over energy, so counts and shares are approximate."], "caution": "Some of these results are doubtful; see the notes after them.", "values": {"filled_shells": null, "shares_at_the_fermi_level_percent": null}, "structure": {"cell": {"a": 4.237, "b": 34.342, "c": 4.126}, "sites": [["Ba", "4i", 0, 0.1913, 0], ["Ca", "2c", 0.5, 0, 0.5], ["Ca", "4i", 0, 0.0727, 0], ["Mg", "4j", 0, 0.3775, 0.5]], "relaxed_in": "r²SCAN", "starting_structure": "a calculated one from the Alexandria database"}, "ground_state": {"method": "r²SCAN", "program": "our DFT code", "energy_above_hull_meV_per_atom": 43, "magnetic_order": "ferromagnetic", "kind_of_order_is_decided_in_this_method": false}, "notes_on_the_results": {"notes": ["A run for this analysis departs from the ground state's: a moment differs by 0.35 μB. So one of the two isn't converged, or they are in different states. For that reason its figures, which follow, don't count as the crystal's values. Filled states per atom, of the shells that this analysis covers, with their centre, and in brackets their mean energies around the 10% and the 90% mark: Ba 5p, 6.0 electrons at −14.61 eV (−14.81 to −14.42). Energies are from the Fermi level, and states are counted down to −17 eV. A shell may have gaps between its marks, and a little weight in a distant band can pull either one far out.", "A run for this analysis departs from the ground state's: a moment differs by 0.35 μB. So one of the two isn't converged, or they are in different states. For that reason its figures, which follow, don't count as the crystal's values. States at the Fermi level, per eV and per atom of each element: Ba 5d 1.159 and Ca 3d 0.716. So the states there are 35% Ba 5d, 32% Ca 3d and 33% in other orbitals. The d shells of Ba and Ca are wide enough to take in part of their neighbours' states, so their shares can be too high. All the states, of both spins, per eV and atom: 0.949 at the Fermi level. Below it they average 1.142 over 0.3 eV and 0.767 over 1.5 eV, and above it 0.931 and 1.164. Within 1.5 eV of the Fermi level, and averaged over about 0.1 eV, that density is highest (1.52) at +0.60 eV. It is lowest (0.36) at the lower end of that range.", "The remaining notes are on the crystal's structure and ground state.", "The magnetic order is undecided, since the lowest states are too close to rank with confidence. DFT often gives a metal weak moments that the real one lacks, so this one's may not be real."]}, "run_times": {"this_property": ["Our DFT code, r²SCAN single point with density of states, 4 runs (7 atoms, 16×16×16 k-mesh for the density of states, spin-polarised): from 3.1 min (9×9×9 k-mesh) to 6.1 min (13×13×13 k-mesh) on 16 vCPUs (AMD EPYC), summing to 18 min.", "Of these, the runs added for the analysis of the shells (methods run: r²SCAN) used 2.5 vCPU-hours.", "Of these, the runs added for the analysis of the Fermi level (methods run: r²SCAN) used 2.4 vCPU-hours.", "A calculation may also rest on runs that weren't added for it."]}}